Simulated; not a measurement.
{"formula": "La2NiRhO6", "space_group": "P2_1/c", "property": "magnetic ordering temperature, exchange couplings and magnons", "method": {"name": "r²SCAN+U (U = 2.4 eV on Ni) fit to collinear orders' energies, with a classical Monte Carlo", "program": "The DFT code and UppASD 6.0.2", "known_error": "On oxides and fluorides with a U it was mostly too low, and came within a quarter of the measured ordering temperature for 7 of 9 in our first test but only 1 of 11 in a second, where it gave 0.1 to 2 times the measured one, and it was far too high for a ferromagnetic iodide."}, "notes": ["These values belong to the calculated collinear order, which may well not be the real one, and another order would have others.", "The couplings are from the energies of collinear orders, with the relaxed crystal held. 27 runs were made, in cells of up to 40 atoms. The k-meshes have 36 to 72 points. The order's distortion, which is averaged out of the structure, is left out of these runs too. It lowers the calculated order, so the model can understate that order's stability and its ordering temperature.", "The model leaves out anisotropy, which can hold a collinear order against a small gain.", "The Curie–Weiss temperature is much rougher than an ordering temperature, and can have the wrong sign where couplings compete.", "A coupling's neighbours are the number of such pairs that an atom of its first site has, on average.", "With a U the couplings and magnons may still be too strong. Classical spins order too low, which can hide that in the temperature.", "The remaining notes are on the crystal's structure and ground state.", "r²SCAN+U can choose the wrong magnetic order, or give one to a crystal that really has none."], "caution": "Some of these results are doubtful; see the notes after them.", "values": {"neel_temperature_K": null, "mean_field_temperature_K": null, "curie_weiss_temperature_K": -19, "model_keeps_the_order": false, "magnon_bandwidth_meV": null, "mean_spins_with_what_they_induce_μB": {"Ni": 2.0, "Rh": 1.0}, "chief_couplings": [{"pair": "Ni–Rh", "distance_Å": 3.92, "neighbours": 2, "spins": "half opposed", "J_meV": -0.7}, {"pair": "Ni–Rh", "distance_Å": 3.96, "neighbours": 2, "spins": "half opposed", "J_meV": 2.69}, {"pair": "Ni–Rh", "distance_Å": 3.96, "neighbours": 2, "spins": "half opposed", "J_meV": -1.43}, {"pair": "Ni–Rh", "distance_Å": 6.77, "neighbours": 2, "spins": "half opposed", "J_meV": -0.23}, {"pair": "Ni–Rh", "distance_Å": 6.86, "neighbours": 2, "spins": "half opposed", "J_meV": -0.18}, {"pair": "Ni–Ni", "distance_Å": 5.55, "neighbours": 4, "spins": "opposed", "J_meV": -0.11}, {"pair": "Ni–Ni", "distance_Å": 5.64, "neighbours": 2, "spins": "parallel", "J_meV": 0.23}, {"pair": "Ni–Ni", "distance_Å": 7.83, "neighbours": 2, "spins": "opposed", "J_meV": -1.08}, {"pair": "Ni–Ni", "distance_Å": 7.92, "neighbours": 2, "spins": "opposed", "J_meV": -3.04}, {"pair": "Rh–Rh", "distance_Å": 5.55, "neighbours": 4, "spins": "opposed", "J_meV": 0.66}, {"pair": "Rh–Rh", "distance_Å": 5.59, "neighbours": 4, "spins": "parallel", "J_meV": 0.77}, {"pair": "Rh–Rh", "distance_Å": 5.64, "neighbours": 2, "spins": "parallel", "J_meV": 1.38}, {"pair": "Rh–Rh", "distance_Å": 7.83, "neighbours": 2, "spins": "opposed", "J_meV": -0.55}]}, "structure": {"cell": {"a": 5.567, "b": 5.636, "c": 9.562, "beta": 125.03}, "sites": [["La", "4e", 0.2377, 0.0455, 0.7484], ["Ni", "2a", 0, 0, 0], ["Rh", "2d", 0.5, 0, 0.5], ["O", "4e", 0.1604, 0.2076, 0.4531], ["O", "4e", 0.2576, 0.7134, 0.4587], ["O", "4e", 0.3353, 0.0164, 0.2533]], "relaxed_in": "r²SCAN+U (U = 2.4 eV on Ni)", "starting_structure": "a calculated one from the Materials Project"}, "ground_state": {"method": "r²SCAN+U", "program": "dft", "energy_above_hull_meV_per_atom": 0, "magnetic_order": "antiferromagnetic"}, "notes_on_the_results": {"notes": ["They are fitted to E = −Σ J e·e over pairs of unit vectors, so a positive J favours parallel spins. There are 16 couplings, out to 7.9 Å, which take in those of longer bonds. Of the couplings, 3 are too small to tell from none, and taken as none. The fit has no separate term for 5 bonds within that reach, the shortest at 6.84 Å, so their couplings are either missing or taken in by others. The fit misses the energies by 0.13 meV per spin, where those energies span 9.8 meV per spin. So large a misfit could hide weak couplings that matter, so the results are rough. One of the orders lies 0.64 meV per spin below the calculated order.", "All of one atom's couplings add up to: Ni +9.16, Rh +4.29 meV. In such a sum each counts as positive where it favours this order. In the model, parallel spins lie 3.4 meV per spin above this order, with the structure held.", "Cooled in UppASD, the model ends in a spiral or canted state, 1.0 meV per spin below this order. That gain is 23.6% of the cooled state's energy. In that state the Ni–Rh pairs at 3.96 Å that are parallel in this order have a mean cosine of −0.23, and the Ni–Rh pairs at 3.96 Å that are opposed in this order have a mean cosine of −0.23.", "In a classical Monte Carlo (UppASD) the cooled state orders at 19 K, against 37 K in mean field. Since that state isn't the collinear order that was calculated, neither of its temperatures is given as a value.", "With the same couplings, quantum spins that all had one S would have mean-field and Curie–Weiss temperatures (S + 1)/S times as large as these classical ones. But the model's moments differ in size, and if the real spins do too, no such factor holds.", "The remaining notes are on the crystal's structure and ground state.", "In its magnetic order, a distortion shifts atoms by up to 0.02 Å, which is averaged out in the structure that is given.", "The crystal has moments on Rh, which has no U, and in our tests on such compounds so narrow a gap in r²SCAN+U was typically a seventh of HSE06's.", "The ground state leaves out spin–orbit coupling, which is strong on Rh, and can change or remove the moments, and with them the order and any gap."]}, "run_times": {"this_property": ["r²SCAN+U single point, 27 runs (spin-polarised): from 16 s (20 atoms, 72 k-points) to 61 s (40 atoms, 45 k-points) on 16 vCPUs, summing to 18 min.", "UppASD, classical Heisenberg Monte Carlo temperature scan with the model's ground state (8 spins and 84 couplings per cell, supercells of some thousands of spins): 39 s on 16 vCPUs (AMD EPYC).", "Together these used 5.0 vCPU-hours."]}}